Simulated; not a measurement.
{"film": "amorphous InGaZnO₄ (cooled at 270 K/ps)", "defect": "one H in an oxygen vacancy", "method": "Plane-wave PAW DFT in VASP 6.6.1, with the potentials In_d, Ga_d_GW, Zn, O and H, at 450 eV, in a periodic amorphous cell of about 72 metal atoms, made self-consistent at the one k-point (¼, ¼, ¼). Each run begins with a rough one in PBEsol, which in a charged cell gives a BRMIX warning, as it starts from neutral atoms. Every run is a single point at a structure that r²SCAN relaxed in our DFT code, in a cell that a learned potential had quenched. A defect's structure is a minimum from a search about one site. It needn't be the lowest there, nor its charge the stable one. The cell has one defect for about 100 O, and a uniform background cancels any charge. Its O are matched to the perfect film's by the least movement, which also names any vacant site, and a distance from the defect is from the nearest of that site and its H. r²SCAN and LAK are meta-GGAs, and HSE06 is a screened hybrid. A shift is a core electron's binding energy, as XPS sees it, less its element's mean in the perfect cell. An initial-state shift has no hole, and is that of the depth of r²SCAN's 1s level, for the metals too. A shift with the hole comes from the cost in total energy of taking an electron from one atom's O 1s, In 3d, Ga 2p or Zn 2p shell and out of the cell, while the valence electrons relax, without spin, and the atoms and the other core electrons are held. That cost less the 1s level's depth is set against its mean over eight O, or two atoms of that metal, drawn at random from the perfect cell, and the difference is added to the initial-state shift. A defect's cell is aligned with the perfect one on the levels of the half of the atoms that lie furthest from the defect. The atoms described are any hydroxyl's O, the nearest metal to any H on metal and, where electrons are trapped, the nearby metal or pair of metals whose spheres gain most s electrons in r²SCAN. Beside an H, those must also match the metals that hold the electrons in our DFT code. If that leaves no O or no metal, the most changed one is added, which is that within 4 Å whose 1s level the defect moves most, up or down. In, Ga and Zn count as bonded to O within 2.65, 2.35 and 2.5 Å, and to H within 2.45, 2.2 and 2.25, and H to O within 1.3.", "film's_making": "The film is modelled by 8 cubic, periodic and stoichiometric cells of 168 atoms, with no surface and no hydrogen of their own. A learned potential cooled each from a melt, at 270 K/ps from 1,900 to 700 K, at no pressure. r²SCAN relaxed the cells to zero pressure, though a cube keeps a shear stress of about 1 GPa, and aged them: it put a vacancy (neutral, and +2) or a proton at each O, or a hydride beside each metal atom, relaxed, undid that and relaxed again, and kept any form that was over 0.04 eV lower with no O–O or metal–metal bond. A wider search can still find lower ones. A sputtered or ALD film isn't made so, and its structure may differ.", "known_errors": "An initial-state shift can have the wrong sign beside a defect: in our first 450 or so defects, r²SCAN's hole added 0.4 to 1.0 eV at a hydroxyl, and took 0.3 to 1.0 eV from a metal with trapped electrons, 0.2 ± 0.1 from a hydride's metal and 0.1 ± 0.2 from an O beside a vacancy. Beside a charged defect that was alone, with no free carriers, the shifts would be roughly 0.2 eV higher for each positive charge and lower for each negative one, which can be 100% of them, and that isn't added. The few drawn atoms leave the zero of the shifts with a hole unsure by about 0.04 eV, or 8% of a shift of 0.5 eV. In five defects' cells, a cutoff of 600 eV or four k-points moved r²SCAN's shifts by at most 0.01 eV, or 2% of their mean size. Between gases, such shifts were within about 5% of those of PySCF with all electrons, though each metal had only two or three gases. No larger cell was tried, and no second code has repeated a film.", "lab_check": "Against hydroxyls' measured O 1s shifts in eight crystalline hydroxides and oxyhydroxides, r²SCAN's were 14% (0.16 eV) off on average, mostly too small, which passes our bar of 25%. LAK's and HSE06's were 12% off. In amorphous InGaZnO₄, ZnGa₂O₄ and ZnAl₂O₄, seven separations of O 1s from a metal's line, less the same in that metal's own oxide, were 92% (0.23 eV) off in r²SCAN, which misses that bar, though the sources themselves scatter by 0.1 to 0.3 eV. The shifts of metal–metal bonds in GaSe and InSe had the right sign and were 33% too small, but are too few for a test. No shift at a vacancy or a hydride was checked.", "series": "XPS shifts: single H atoms in oxygen vacancies in amorphous InGaZnO₄ (cooled at 270 K/ps)", "cell": {"name": "cell 3, site 101", "atoms_with_no_defect": "In24 Ga24 Zn24 O96", "side_Å": 13.01, "film's_density_g/cm³": 5.75}, "charge": "+1", "hydrogen_is": "H on metal", "metals_about_the_vacant_site_in_the_perfect_film": "In2Ga", "atoms_within_4_Å_of_the_defect_or_described_below,_by_their_numbers_in_this_cell,_xyz_in_Å": "the vacant site: 0.41 -0.54 0.37; H 167: 0.00 0.00 0.00; Ga 46: -0.67 -0.90 1.40; O 113: 1.23 -0.79 2.06; In 19: 1.42 1.28 -0.31; O 124: -2.27 -1.26 0.48; In 9: 1.70 -2.69 1.28; O 98: -0.46 -2.85 1.44; O 106: 0.95 2.24 1.52; O 112: 2.30 -2.62 -0.68; O 160: -1.22 0.23 2.80; O 116: 0.57 2.39 -1.85; O 80: 3.23 0.33 -0.69; Ga 35: -0.28 1.87 2.85; Ga 33: 1.98 0.17 3.52; Ga 34: -3.56 -0.64 -0.65; Zn 56: -2.29 -3.22 0.60; Zn 48: 3.87 -1.50 -1.02; O 102: -3.55 1.19 -1.12", "atoms": [{"line": "O 1s of atom 80", "is": "the most changed O within 4 Å", "neighbours_(and_how_many_O_each_metal_has)": "Zn at 1.96 Å (4 O), Zn at 1.99 Å (5 O), In at 2.08 Å (4 O), Zn at 2.16 Å (4 O)", "from_the_defect_Å": 3.14, "in_the_perfect_film": "Zn at 1.91 Å (4 O), Zn at 1.92 Å (5 O), In at 2.03 Å (5 O)", "moved_from_there_Å": 0.37, "initial-state_shift_in_r²SCAN_eV": -0.09, "of_which_the_change_from_the_perfect_film_eV": 0.7, "shift_with_the_hole_eV": {"r²SCAN": -0.23, "LAK": -0.26, "HSE06": -0.25}}, {"line": "Ga 2p of atom 46", "is": "the nearest metal to an H on metal", "neighbours": "O at 1.88, 1.88, 1.97 and 2.02 Å; H at 1.79 Å; nearest metal Zn at 2.94 Å", "from_the_defect_Å": 1.53, "in_the_perfect_film": "O at 1.81, 1.82, 1.84 and 1.94 Å; nearest metal Zn at 2.82 Å", "moved_from_there_Å": 0.41, "initial-state_shift_in_r²SCAN_eV": 0.46, "of_which_the_change_from_the_perfect_film_eV": 0.16, "shift_with_the_hole_eV": {"r²SCAN": 0.29, "LAK": 0.31, "HSE06": 0.33}}], "other_atoms_within_4_Å": {"columns": "the atom (and its neighbours), its distance from the defect in Å, its initial-state shift in r²SCAN, and the change in that from the perfect film, in eV", "rows": ["O 113 (InGa2) 1.90 0.17 0.07", "In 19 (4 O and 1 H, was 5 O) 1.94 0.19 0.45", "O 124 (Ga2Zn) 2.64 -0.21 -0.33", "In 9 (5 O) 2.67 0.54 0.21", "O 98 (In2GaZn) 2.69 0.24 -0.19", "O 106 (InGa2) 2.87 0.09 -0.04", "O 112 (InGaZn) 3.00 0.56 0.37", "O 160 (Ga3) 3.02 0.57 -0.34", "O 116 (In2Zn) 3.08 -0.40 -0.02", "Ga 35 (4 O) 3.42 0.49 -0.17", "Ga 33 (4 O) 3.59 0.18 -0.07", "Ga 34 (4 O) 3.68 -0.07 -0.34", "Zn 56 (4 O) 3.81 0.22 -0.04", "Zn 48 (4 O) 3.85 -0.02 0.26", "O 102 (InGa2) 3.91 0.73 -0.19"]}, "initial-state_shifts_in_r²SCAN_of_the_cell's_95_O": {"mean_change_from_the_perfect_film_of_the_9_within_4_Å_eV": 0.01, "greatest_eV": {"here": 1.08, "at_the_same_sites_in_the_perfect_film": 1.0}, "number_over_+0.8_eV": {"here": 3, "at_the_same_sites_in_the_perfect_film": 6}}, "rough_addition_to_the_shifts_beside_the_defect_if_it_were_alone,_with_no_background_or_free_carriers,_as_a_point_charge_in_the_film's_calculated_static_permittivity_eV": 0.21, "mean_seconds_for_one_hole_on_16_vCPUs,_with_the_last_two_starting_from_r²SCAN's_orbitals": {"the start in PBEsol": 244, "r²SCAN": 362, "LAK": 386, "HSE06": 2596}, "run_times": ["r²SCAN ground state, with core levels and field gradients, in VASP, 2 runs (168 atoms): 626 to 657 s each on 16 vCPUs (AMD EPYC, Intel Xeon).", "single points with a core hole in r²SCAN, then LAK, then HSE06, in VASP, 2 runs (168 atoms): 3,058 to 4,122 s each on 16 vCPUs (AMD EPYC).", "LAK ground state, with core levels and field gradients, in VASP (168 atoms): 657 s on 16 vCPUs (Intel Xeon).", "HSE06 ground state, with core levels and field gradients, in VASP (168 atoms): 2,569 s on 16 vCPUs (Intel Xeon)."]}